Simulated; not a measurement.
{"formula": "KZnF3", "space_group": "Pm-3m", "property": "the electronic and static permittivities, Born charges and optical vibrations at Γ", "method": {"name": "the dielectric response, starting from the crystal as relaxed in PBE0", "program": "our DFT code", "run_in": "PBE0", "as_run": ["Our DFT code calculated the response to a field and the vibrations at Γ by perturbation theory in PBE0, for the relaxed crystal."], "by_quantity": ["birefringence: PBE0, of the electrons alone, at long wavelengths; in size", "refractive index: PBE0, of the electrons alone, at long wavelengths"], "in_general": "Perturbation theory gives the electronic permittivity and, except in most magnets, the Born charges. Where it can't take the ground state's functional, another stands in. Harmonic vibrations give the ions' part. Against measurements, r²SCAN's electronic permittivity was typically 5% off (HSE06's 2%), at worst 31% high or 66% low, and the top frequency 3%. Across 120 crystals, r²SCAN's static permittivity was typically 4% off below 20, and 21% above. Our DFT code gives the electrons' response and force constants. A repeat uses VASP. Our own scripts take slopes where runs give only forces or Berry phases, impose symmetry and sum rules, find the modes, and apply Gonze and Lee's formulas."}, "notes": ["Our DFT code calculated the response to a field and the vibrations at Γ by perturbation theory in PBE0, for the relaxed crystal."], "values": {"electronic_permittivity": 2.17, "static_permittivity": 9.3, "refractive_index": 1.474, "birefringence": 0, "lowest_optical_vibration_at_Γ_in_cm⁻¹": 122, "highest_vibration_at_Γ_without_the_longitudinal_shift_in_cm⁻¹": 404, "highest_vibration_at_Γ_with_the_longitudinal_shift_in_cm⁻¹": 481}, "structure": {"cell": {"a": 4.076}, "sites": [["K", "1a", 0, 0, 0], ["Zn", "1b", 0.5, 0.5, 0.5], ["F", "3c", 0, 0.5, 0.5]], "relaxed_in": "PBE0", "starting_structure": "a measured one from the Crystallography Open Database"}, "notes_on_the_results": {"notes": ["Electronic permittivity ε∞, with the ions held: 2.17. Well below the gap and above the vibrations, the mean gives a refractive index of 1.474.", "Born charges in e, as means over directions: K +1.19, Zn +2.32, F −1.17 (principal values −1.69, −0.91 and −0.91).", "Static permittivity, with the ions free and the cell held: 9.29. Of the 7.12 that the ions add to the mean, 3.40 comes from the vibration at 189 cm⁻¹ (kinetic energy 57% F and 43% Zn) and 3.17 from that at 122 cm⁻¹ (75% K and 16% F). The polar vibrations' mean frequency, weighted by what each adds and taken over inverse squares, is 151 cm⁻¹.", "Optical vibrations at Γ, without the longitudinal shift, in cm⁻¹: 122* (×3), 156 (×3), 189* (×3), 404* (×3). Those marked * are infrared-active. The lowest one's kinetic energy is 75% K and 16% F, and the highest one's 92% F. With the field that a long polar wave brings, the highest frequency in any direction is 481 cm⁻¹, and that vibration's kinetic energy is 79% F and 18% Zn."]}, "run_times": {"this_calculation": ["Our DFT code, PBE0 DFPT Γ-point phonons with their ground state (5 atoms, 128 k-points): 66 s on 16 vCPUs (AMD EPYC).", "Our DFT code, PBE0 single point (5 atoms, 32 k-points): 2 s on 16 vCPUs (AMD EPYC).", "Our DFT code, PBE0 DFPT permittivity and Born charges with their ground state (5 atoms, 32 k-points): 6 s on 16 vCPUs (AMD EPYC).", "Together these used 20 vCPU-minutes."]}}